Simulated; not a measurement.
{"title": "Selective deposition: AlMe₂(OiPr) [isopropoxodimethylaluminium] on a layer of the inhibitor SiMe₃(NMe₂) [(dimethylamino)trimethylsilane] on amorphous Al₂O₃ with 7.2 OH per nm²", "layer": {"each_molecule_binds_by": "SiMe₃(NMe₂) + H* → SiC₃H₉* + C₂H₇N", "molecules_in_the_full_cell": 3, "molecules_per_nm2": 2.7, "note": "The layer is taken as given here, whether or not it would form and last at a process's temperature."}, "notation": "A star marks what is bound to the surface, and an inhibitor's group is written as its formula in square brackets.", "series": [{"series": "Selective deposition: AlMe₂(OiPr) [isopropoxodimethylaluminium] on a layer of SiMe₃(NMe₂) [(dimethylamino)trimethylsilane] on each surface", "what_changes": "the surface"}, {"series": "Selective deposition: each precursor on a layer of SiMe₃(NMe₂) [(dimethylamino)trimethylsilane] on amorphous Al₂O₃ with 7.2 OH per nm²", "what_changes": "the precursor"}, {"series": "Selective deposition: AlMe₂(OiPr) [isopropoxodimethylaluminium] on a layer of each inhibitor on amorphous Al₂O₃ with 7.2 OH per nm²", "what_changes": "the inhibitor"}], "method": {"slab": "The slab was cut from a glass that the learned potential PET-MAD-S 1.6 quenched from the melt, and that r²SCAN+rVV10 relaxed to zero stress. Its lower part is held, and carries three split water molecules. That potential placed the water, and annealed the slab, and r²SCAN+rVV10 then chose among several forms. Learned potentials proposed the layer's packing. For this record DFT relaxed all but the 52 held atoms of the slab's 147 (Al₃₆Si₃C₉H₃₈O₆₁), in a periodic cell of 10.36 by 10.70 Å at 90° (1.11 nm²) that is 30 Å high. Those atoms and that height are the full layer's.", "dft": "Plane-wave PAW DFT, with a cutoff of 540 eV (around which the plane waves fade out), the Γ point alone, Gaussian smearing of 0.01 eV and a dipole correction. Each gas is one molecule in a box, at the same cutoff. Structures were converged on r²SCAN+rVV10's own forces, to 0.05 eV/Å, or at worst 0.1, unless a doubt says otherwise, by our optimiser, in which a learned potential only chooses the next point. Each energy is then a single point with a search for lower electronic states, magnetic ones included. The values in HSE06-D3(BJ), optB88-vdW, rev-vdW-DF2 and ωB97M-V are such single points on r²SCAN+rVV10's structures, and not those methods' own minima or saddles.", "search": "The structures were proposed by the potential PET-MAD (PET-MAD-S 1.6, learned from r²SCAN without spin), with D3(BJ) added. For binding, the whole precursor was dropped on the layer from up to 32 starts, and the lowest were briefly annealed with the layer. A reaction's own start counts as bound too, unless the potential's way in to it has a hump that would hinder it. A lower start behind such a hump is noted, or listed as a reaction if it binds by over 1.8 eV. Each search's energies count from the lowest, in DFT, of a few forms of the layer alone, among them any lower one that it had itself made. These reactions were searched, unless a note says otherwise: the sort that is fastest on the clean face and up to two others, at the roomiest places that the layer leaves, and the likeliest of a few sorts of attack on the inhibitor. For each, the precursor was lowered into the layer from up to 32 starts, held with its bonds half made, and annealed. The lowest structures were climbed to saddles, or scanned along those bonds. Where the top was low, the precursor was also drawn back out by stages, to look for a higher point on its way in. DFT then converged the best path's top and its products, but didn't follow the path between them. A saddle has a negative curvature in DFT along the reacting bonds, and may have soft unstable motions besides. Where none was reached, the top is a structure that springs held, without the springs' energy, which can lie above or below the true saddle. Where the way in has a top too, the values are for the one whose free energy at 500 K is estimated to be higher, and each rate takes whichever is higher by its own method and temperature. Where DFT's top came out low enough for the way in to matter, that way was searched again, and its hump is given if DFT has it over 0.1 eV above the top. A second learned potential also annealed some of the best structures, and its structure is used where DFT found that clearly lower. A lower pose or path, or another reaction altogether, may exist.", "states": "All of these are r²SCAN+rVV10's, unless a key names another method. An atom's number is its place in the cell, and a bonded neighbour is any atom within about 1.3 times the sum of the covalent radii, which at a saddle can be a mere contact. Energies count from the surface before the step, with any arriving gas far away. A slab's gap and edges are those of the whole thin slab at its k-points, surface states and underside included, so they aren't the material's own. The dipole is the whole cell's, and is positive where its positive end is on top. The room above a site is the mean distance to the inhibitors' nearest heavy atom from points 1.5, 3 and 4.5 Å above it, each counted up to 6 Å. Positions are those of the precursor and the atoms that hold it, with the vacuum along +z.", "rates": "Rates are by transition-state theory, from each named method's energies on r²SCAN+rVV10's structures, with a value for each temperature. The spread is the range of the methods' logarithms. rev-vdW-DF2 and optB88-vdW are close kin, so their agreement shows little. Gases are ideal, with their translation, rigid rotation, symmetry number and spin. Calculated vibrations are r²SCAN+rVV10's harmonic ones, of the whole molecule and of the surface's light atoms that it engages. A small imaginary one counts as real, and any under 50 cm⁻¹ is raised to that. Estimated vibrations come from a rule of ours, which turns a gas's rigid motions into soft vibrations and is fitted to calculated ones, so their prefactors are only typical ones. On 919 calculated states, most of them outside that fit, it misses the free energy's thermal part by 12% on average (about 13-fold in a rate at 280 °C), and by far more with bulky ligands, so it's shifted to match a like calculated state where there is one. For a bulky precursor that is bonded or reacting on an insulator's layer, that shift instead comes from fits of ours to how tightly its structure is held, made on about 4,000 calculated states. With each face left out in turn, they miss those states' thermal part by 5% on average (about threefold in a rate at 250 °C). They're less sure in the most crowded states, and at a top that is no saddle. Every site is taken to cover 0.2 nm², to match the calculated one, to ignore its neighbours and to trap each molecule that strikes it while it's empty. Desorption follows from that by detailed balance. “At once” marks a constant over kT/h, about 10¹³ s⁻¹, where this theory fails and no spread is given. A reaction's rate is how fast an unreacted site is converted for good, if that were its only reaction. A product can fall back until its by-product leaves, or until a further step uses it up, which is assumed to take a second. Only the time that a site spends unreacted is counted, so a rate can exceed that step's. The rate includes the wait for a molecule, so it can't exceed the collisions, and methods that all reach that limit may still differ on the barrier. Tunnelling, other conformers and a weakly bound molecule's free gliding are left out, so the spread isn't the whole error. These are single steps on an ideal face, and not rates of growth."}, "known_errors": ["This method's transition states missed our check against measurements: r²SCAN+rVV10 put 18 of 19, mostly of small molecules on silicon and metals, lower against the gas than experiments do, and was off by 0.38 eV on average (76% of their mean size, or 3.7 decades in a rate at 250 °C), and rev-vdW-DF2 by 0.30 eV (59%). A second check judged r²SCAN+rVV10's mean errors by pass marks that we fixed beforehand. Its measurements are mostly of small molecules, and its desorptions mostly of weakly bound ones, near 200 K. The 55 free-energy barriers to desorption from metals were 22% off, mostly too high, which passes, but is no better than guessing one value for all (rev-vdW-DF2 was 30% off, mostly too low, and misses). Without Au and Ag r²SCAN+rVV10's error is 32%, which would miss. The 31 on bare oxides and graphite were 18% off, which passes (rev-vdW-DF2 was 29% off, and misses). The 20 prefactors of desorption were 1.5 decades off, mostly too high, which only just passes, but is no better than guessing one value for all. The 16 free-energy barriers to a first reaction on metals were 26% off, mostly too low, which misses (rev-vdW-DF2 was 26% off, mostly too low, and misses). The 14 free-energy barriers to a layer's decomposition on metals were 51% off, mostly too high, which misses, and is no better than guessing one value for all (rev-vdW-DF2 was 50% off, and misses). The worst was four times too high, in a perfect layer that left its fragments no free site, and 3 more layers gave no value. The 10 chances that a precursor reacts at a collision were 4.2 decades off, too high in 8, which misses, and is no better than guessing one value for all (rev-vdW-DF2 was 4.0 decades off, too high in 8, and misses). About half of those references are our estimates from the dose that saturates a face, whereas the calculation is for its best site. The 12 chances that H₂ or CH₄ reacts at a collision with a metal were 1.6 decades off, too high in 12, which passes (rev-vdW-DF2 was 1.0 decades off, too high in 10, and passes). The 43 full layers' densities were 27% off, which misses. On metals the outcome was right for 42 of 43 molecules that react on heating, and 18 of 27 that leave whole, which misses. Another 5 of its slowest cases hadn't ended. No rate was checked for a precursor of Mo, Ru or Hf, on a native oxide, or for any precursor on a layer.", "The layer is one packing in a small periodic cell, on an ideal slab, and a missing molecule repeats in every cell. A real layer has a range of gaps, and boundaries and dirt, and can spread aside to make room. A co-reactant can also change it, as by hydrolysing a silane's remaining ligands. So these numbers don't say whether a real film grows. No barrier in a layer has been checked against a measurement.", "Forty cases on layers were searched again, from another seed and with twice the effort. In r²SCAN+rVV10, 76 bound states moved by 0.06 eV on average (5% of the binding), and three were lower by 0.2 to 0.9 eV. 126 reactions' tops moved by 0.15 eV (13% of their mean distance from the gas's level): 12 were lower by 0.2 to 1.3 eV, and 14 higher by 0.2 to 1.0. So the fastest rate at 250 °C moved over a hundredfold on 17 of 75 faces. Both searches share their potentials and their rules for sites, and can miss the same path.", "Outside the rates, energies are electronic ones, extrapolated to no smearing, with no zero-point, thermal or entropy terms and no spin–orbit coupling. They hold for this slab and coverage, and the slab's size wasn't varied for this case.", "These are calculated steps on ideal slabs, and no forecast of whether or where a film grows, even where the methods agree. A rule that we built on such steps called 22 of 50 published cases of selective deposition rightly (44%), where always saying “no selectivity” gets 25.", "The Al₂O₃ slab isn't in its lowest form. The values here count from the slab as it was prepared, unless they say otherwise."], "doubts": ["This is one patch of 1.1 nm² of one glass, whose sites differ from each other and from other patches'."], "on_the_full_layer": {"the_layer_alone": {"room_above_the_roomiest_site_Å": 3.3, "gap_eV": {"r²SCAN+rVV10": 4.08, "HSE06-D3(BJ)": 4.98}, "band_edges_from_the_vacuum_eV": {"r²SCAN+rVV10": {"highest_filled": -6.45, "lowest_empty": -2.37}, "HSE06-D3(BJ)": {"highest_filled": -7.12, "lowest_empty": -2.15}}, "dipole_e_Å": -0.4}, "binding": {"value": {"quantity": "adsorption energy of the whole precursor, which is negative where it binds", "eV": {"r²SCAN+rVV10": -1.32, "HSE06-D3(BJ)": -1.3, "optB88-vdW": -1.37, "rev-vdW-DF2": -1.03, "ωB97M-V": -1.44}, "agreement": "The slab's 5 methods with dispersion agree on the sign, and span 0.41 eV, or 31% of r²SCAN+rVV10's value."}, "held_by": "bonding of its Al to the face's O and hydrogen bonding of its O to the face's H", "shortest_distances_Å": {"its O to the face's H": 1.54, "its Al to the face's O": 1.92}, "height_of_its_Al_above_the_undisturbed_layer's_highest_heavy_atom_Å": -1.1, "bader_charge_of_the_bound_molecule_e": 0.07}, "reactions": [{"sort": "exchange of its OiPr with the face's O–H", "equation": "O–H* + AlMe₂(OiPr) → O–AlMe₂* + iPrOH", "outcome": "DFT converged a saddle. The top of the way in is no saddle, but a structure with the precursor's bonds to the surface held as at the start of the learned potential's path, which was the highest point on its way in.", "doubts": ["Some of these results are doubtful; see the notes after them."], "values": [{"quantity": "energy of the saddle, from the layer and the gas apart", "eV": {"r²SCAN+rVV10": -0.26, "HSE06-D3(BJ)": -0.21, "optB88-vdW": -0.33, "rev-vdW-DF2": 0.0, "ωB97M-V": -0.34}, "agreement": "The slab's 5 methods with dispersion span 0.34 eV, or 131% of r²SCAN+rVV10's value."}, {"quantity": "barrier, from the bound precursor to the saddle", "eV": {"r²SCAN+rVV10": 1.06, "HSE06-D3(BJ)": 1.09, "optB88-vdW": 1.03, "rev-vdW-DF2": 1.03, "ωB97M-V": 1.1}, "agreement": "The slab's 5 methods with dispersion span 0.07 eV, or 7% of r²SCAN+rVV10's value."}, {"quantity": "that top less the same reaction's on the clean face, each from its own reactants apart, in its own cell and at its own best site, which needn't be the same one", "eV": {"r²SCAN+rVV10": 2.15, "HSE06-D3(BJ)": 2.2, "optB88-vdW": 2.07, "rev-vdW-DF2": 2.15, "ωB97M-V": 1.99}, "agreement": "The slab's 5 methods with dispersion agree on the sign, and span 0.21 eV, or 10% of r²SCAN+rVV10's value."}, {"quantity": "reaction energy with all the products on the surface, from the layer and the gas apart", "eV": {"r²SCAN+rVV10": -1.32, "HSE06-D3(BJ)": -1.27, "optB88-vdW": -1.33, "rev-vdW-DF2": -0.96, "ωB97M-V": -1.47}, "agreement": "The slab's 5 methods with dispersion agree on the sign, and span 0.51 eV, or 39% of r²SCAN+rVV10's value."}, {"quantity": "reaction energy with its last product in the gas, from the layer and the gas apart", "eV": {"r²SCAN+rVV10": -0.7, "HSE06-D3(BJ)": -0.77, "optB88-vdW": -0.67, "rev-vdW-DF2": -0.52, "ωB97M-V": -0.79}, "agreement": "The slab's 5 methods with dispersion agree on the sign, and span 0.27 eV, or 39% of r²SCAN+rVV10's value."}], "states": [{"state": "the top of the way in", "energy_eV": -0.36, "height_of_its_Al_above_the_undisturbed_layer's_highest_heavy_atom_Å": -2.0}, {"state": "the reaction's top", "energy_eV": -0.26, "lengths_Å": {"H101–O160": 1.26, "Al148–O100": 1.96, "O100–H101": 1.22, "Al148–O160": 1.81}, "height_of_its_Al_above_the_undisturbed_layer's_highest_heavy_atom_Å": -2.3, "bonded_neighbours_Å": {"O100": "H101 1.22, Al84 1.87, Al148 1.96, Al75 2.06", "H101": "O100 1.22, Al148 1.95", "Al148": "O160 1.81, O100 1.96, C149 1.94, C153 1.97, H101 1.95", "O160": "C158 1.43, Al148 1.81"}, "bader_charges_e": {"O100": -1.61, "H101": 0.62, "Al148": 2.45, "O160": -1.36}, "gap_eV": {"r²SCAN+rVV10": 3.93, "HSE06-D3(BJ)": 4.77}, "dipole_e_Å": -0.29}, {"state": "the products on the surface", "energy_eV": -1.32, "lengths_Å": {"H101–O160": 0.97, "Al148–O100": 1.78, "O100–H101": 2.69, "Al148–O160": 1.93}, "height_of_its_Al_above_the_undisturbed_layer's_highest_heavy_atom_Å": -2.4, "bonded_neighbours_Å": {"O100": "Al148 1.78, Al84 1.80, Al75 1.93", "H101": "O160 0.97", "Al148": "O100 1.78, O160 1.93, C149 1.95, C153 1.98", "O160": "H101 0.97, C158 1.47, Al148 1.93"}, "bader_charges_e": {"O100": -1.73, "H101": 0.62, "Al148": 2.47, "O160": -1.26}, "gap_eV": {"r²SCAN+rVV10": 4.07, "HSE06-D3(BJ)": 4.89}, "dipole_e_Å": 0.11}, {"state": "the surface without what leaves", "energy_eV": -0.7, "lengths_Å": {"Al148–O100": 1.82}, "height_of_its_Al_above_the_undisturbed_layer's_highest_heavy_atom_Å": -1.7, "bonded_neighbours_Å": {"O100": "Al84 1.80, Al148 1.82, Al75 1.91", "Al148": "O100 1.82, O105 1.92, C149 1.96, C153 1.97"}, "bader_charges_e": {"O100": -1.73, "Al148": 2.46}, "gap_eV": {"r²SCAN+rVV10": 3.6, "HSE06-D3(BJ)": 4.4}, "dipole_e_Å": -0.44}], "positions_Å": {"the reaction's top": "Al75 9.29 2.57 15.87; Al84 8.03 0.10 15.83; O100 7.61 1.70 16.68; H101 7.66 1.54 17.89; Al148 6.44 3.03 17.53; C149 4.54 2.66 17.37; H150 4.04 3.20 16.58; H151 4.07 2.97 18.31; H152 4.31 1.59 17.24; C153 7.07 4.89 17.72; H154 6.53 5.65 17.14; H155 8.15 5.01 17.59; H156 6.88 5.19 18.76; C157 5.81 0.78 20.39; C158 6.83 1.89 20.27; C159 6.30 3.19 20.86; O160 7.18 2.12 18.90; H161 5.58 0.58 21.44; H162 6.19 -0.14 19.94; H163 4.89 1.06 19.88; H164 7.74 1.61 20.80; H165 7.03 3.99 20.79; H166 5.38 3.50 20.35; H167 6.05 3.05 21.92"}, "notes_on_the_results": {"doubts": ["Its product is a lower form that another search met, perhaps at another place, and no path to that form was searched."]}}, {"sort": "exchange of its Me with the face's O–H", "equation": "O–H* + AlMe₂(OiPr) → O–AlMe(OiPr)* + CH₄", "outcome": "DFT converged a saddle, which in the learned potential leads from the whole precursor to the products. On the way in between the inhibitors, the potential found no hump that lay above both its own top of the reaction and a level 1.1 eV under the gas.", "values": [{"quantity": "energy of the saddle, from the layer and the gas apart", "eV": {"r²SCAN+rVV10": -0.11, "HSE06-D3(BJ)": 0.04, "optB88-vdW": -0.16, "rev-vdW-DF2": 0.19, "ωB97M-V": -0.19}, "agreement": "The slab's 5 methods with dispersion disagree on the sign, and span 0.38 eV, or 345% of r²SCAN+rVV10's value."}, {"quantity": "barrier, from the bound precursor to the saddle", "eV": {"r²SCAN+rVV10": 1.21, "HSE06-D3(BJ)": 1.33, "optB88-vdW": 1.21, "rev-vdW-DF2": 1.22, "ωB97M-V": 1.26}, "agreement": "The slab's 5 methods with dispersion span 0.12 eV, or 10% of r²SCAN+rVV10's value."}, {"quantity": "that top less the same reaction's on the clean face, each from its own reactants apart, in its own cell and at its own best site, which needn't be the same one", "eV": {"r²SCAN+rVV10": 1.79, "HSE06-D3(BJ)": 1.92, "optB88-vdW": 1.66, "rev-vdW-DF2": 1.79, "ωB97M-V": 1.55}, "agreement": "The slab's 5 methods with dispersion agree on the sign, and span 0.37 eV, or 21% of r²SCAN+rVV10's value."}, {"quantity": "reaction energy with all the products on the surface, from the layer and the gas apart", "eV": {"r²SCAN+rVV10": -2.28, "HSE06-D3(BJ)": -2.19, "optB88-vdW": -2.35, "rev-vdW-DF2": -1.94, "ωB97M-V": -2.45}, "agreement": "The slab's 5 methods with dispersion agree on the sign, and span 0.51 eV, or 22% of r²SCAN+rVV10's value."}, {"quantity": "reaction energy with its last product in the gas, from the layer and the gas apart", "eV": {"r²SCAN+rVV10": -2.13, "HSE06-D3(BJ)": -2.05, "optB88-vdW": -2.16, "rev-vdW-DF2": -1.82, "ωB97M-V": -2.29}, "agreement": "The slab's 5 methods with dispersion agree on the sign, and span 0.47 eV, or 22% of r²SCAN+rVV10's value."}], "states": [{"state": "the reaction's top", "energy_eV": -0.11, "lengths_Å": {"H101–C149": 1.51, "Al148–O100": 1.92, "O100–H101": 1.17, "Al148–C149": 2.08}, "height_of_its_Al_above_the_undisturbed_layer's_highest_heavy_atom_Å": -2.6, "bonded_neighbours_Å": {"O100": "H101 1.17, Al84 1.90, Al148 1.92, Al75 2.06", "H101": "O100 1.17, Al148 1.80", "Al148": "H101 1.80, O160 1.84, O100 1.92, C153 1.94, C149 2.08", "C149": "H150 1.09, H152 1.09, H151 1.09, Al148 2.08"}, "bader_charges_e": {"O100": -1.59, "H101": 0.49, "Al148": 2.48, "C149": -0.68}, "gap_eV": {"r²SCAN+rVV10": 4.34, "HSE06-D3(BJ)": 5.21}, "dipole_e_Å": -0.21}, {"state": "the products on the surface", "energy_eV": -2.28, "lengths_Å": {"H101–C149": 1.09, "Al148–O100": 1.8, "O100–H101": 4.1, "Al148–C149": 4.88}, "height_of_its_Al_above_the_undisturbed_layer's_highest_heavy_atom_Å": -3.4, "bonded_neighbours_Å": {"O100": "Al148 1.80, Al84 1.85, Al75 1.95", "H101": "C149 1.09", "Al148": "O100 1.80, O160 1.87, O81 1.94, C153 1.95", "C149": "H151 1.09, H150 1.09, H152 1.09, H101 1.09"}, "bader_charges_e": {"O100": -1.73, "H101": -0.01, "Al148": 2.51, "C149": 0.0}, "gap_eV": {"r²SCAN+rVV10": 3.94, "HSE06-D3(BJ)": 4.81}, "dipole_e_Å": -0.43}, {"state": "the surface without what leaves", "energy_eV": -2.13, "lengths_Å": {"Al148–O100": 1.8}, "height_of_its_Al_above_the_undisturbed_layer's_highest_heavy_atom_Å": -3.4, "bonded_neighbours_Å": {"O100": "Al148 1.80, Al84 1.84, Al75 1.95", "Al148": "O100 1.80, O160 1.87, O81 1.93, C153 1.95"}, "bader_charges_e": {"O100": -1.73, "Al148": 2.51}, "gap_eV": {"r²SCAN+rVV10": 3.94, "HSE06-D3(BJ)": 4.81}, "dipole_e_Å": -0.44}]}, {"sort": "an attack across the Si–O bond that anchors the inhibitor", "equation": "O–[C₃H₉Si]* + AlMe₂(OiPr) → O–AlMe(OiPr)* + [C₃H₉Si]Me", "outcome": "DFT converged a saddle, which in the learned potential leads from the whole precursor to the products. On the way in between the inhibitors, the potential found no hump that lay above both its own top of the reaction and a level 1.1 eV under the gas.", "values": [{"quantity": "energy of the saddle, from the layer and the gas apart", "eV": {"r²SCAN+rVV10": 0.14, "HSE06-D3(BJ)": 0.16, "optB88-vdW": 0.14, "rev-vdW-DF2": 0.42, "ωB97M-V": 0.07}, "agreement": "The slab's 5 methods with dispersion agree on the sign, and span 0.35 eV, or 250% of r²SCAN+rVV10's value."}, {"quantity": "barrier, from the bound precursor to the saddle", "eV": {"r²SCAN+rVV10": 1.47, "HSE06-D3(BJ)": 1.46, "optB88-vdW": 1.51, "rev-vdW-DF2": 1.45, "ωB97M-V": 1.51}, "agreement": "The slab's 5 methods with dispersion span 0.06 eV, or 4% of r²SCAN+rVV10's value."}, {"quantity": "reaction energy with all the products on the surface, from the layer and the gas apart", "eV": {"r²SCAN+rVV10": -0.76, "HSE06-D3(BJ)": -0.8, "optB88-vdW": -0.94, "rev-vdW-DF2": -0.74, "ωB97M-V": -0.77}, "agreement": "The slab's 5 methods with dispersion agree on the sign, and span 0.20 eV, or 26% of r²SCAN+rVV10's value."}, {"quantity": "reaction energy with its last product in the gas, from the layer and the gas apart", "eV": {"r²SCAN+rVV10": -0.48, "HSE06-D3(BJ)": -0.47, "optB88-vdW": -0.51, "rev-vdW-DF2": -0.49, "ωB97M-V": -0.42}, "agreement": "The slab's 5 methods with dispersion agree on the sign, and span 0.09 eV, or 19% of r²SCAN+rVV10's value."}], "states": [{"state": "the reaction's top", "energy_eV": 0.14, "lengths_Å": {"Si109–C149": 2.11, "Al148–O105": 1.75, "Si109–O105": 1.95, "Al148–C149": 2.15}, "height_of_its_Al_above_the_undisturbed_layer's_highest_heavy_atom_Å": -1.1, "bonded_neighbours_Å": {"O105": "Al148 1.75, Al75 1.78, Si109 1.95", "Si109": "C118 1.89, C110 1.92, C114 1.93, C149 2.11, O105 1.95", "Al148": "O160 1.75, O105 1.75, C153 1.93, C149 2.15, H151 1.94", "C149": "H150 1.09, H152 1.09, H151 1.12, Si109 2.11, Al148 2.15"}, "bader_charges_e": {"O105": -1.72, "Si109": 2.95, "Al148": 2.5, "C149": -0.77}, "gap_eV": {"r²SCAN+rVV10": 3.74, "HSE06-D3(BJ)": 4.49}, "dipole_e_Å": -0.2}, {"state": "the products on the surface", "energy_eV": -0.76, "lengths_Å": {"Si109–C149": 1.88, "Al148–O105": 1.68, "Si109–O105": 5.28, "Al148–C149": 4.38}, "height_of_its_Al_above_the_undisturbed_layer's_highest_heavy_atom_Å": -1.2, "bonded_neighbours_Å": {"O105": "Al148 1.68, Al75 1.73", "Si109": "C114 1.87, C118 1.87, C110 1.88, C149 1.88", "Al148": "O105 1.68, O160 1.73, C153 1.94", "C149": "H151 1.09, H150 1.09, H152 1.09, Si109 1.88"}, "bader_charges_e": {"O105": -1.69, "Si109": 2.94, "Al148": 2.46, "C149": -0.72}, "gap_eV": {"r²SCAN+rVV10": 4.39, "HSE06-D3(BJ)": 5.36}, "dipole_e_Å": -0.16}, {"state": "the surface without what leaves", "energy_eV": -0.48, "lengths_Å": {"Al148–O105": 1.68}, "height_of_its_Al_above_the_undisturbed_layer's_highest_heavy_atom_Å": -1.2, "bonded_neighbours_Å": {"O105": "Al148 1.68, Al75 1.73", "Al148": "O105 1.68, O160 1.72, C153 1.94"}, "bader_charges_e": {"O105": -1.69, "Al148": 2.46}, "gap_eV": {"r²SCAN+rVV10": 4.4, "HSE06-D3(BJ)": 5.38}, "dipole_e_Å": -0.15}]}], "not_searched": ["The clean face's reaction AlMe₂(OiPr) → AlC₅H₁₃O(H)*, with what it took from the face in brackets wasn't searched here."], "rates": {"celsius": [150, 250, 350], "gas_pressure_Pa": 10, "log10_collisions_with_a_site_per_second": [4.4, 4.3, 4.3], "the_whole_molecule": {"vibrations": "estimated", "entropy_of_adsorption_J_per_mol_K_at_250_C_and_1_bar": -254, "desorption": {"log10_prefactor_per_second_at_250_C": 21.4, "arrhenius_activation_energy_eV_at_250_C": {"r²SCAN+rVV10": 1.2, "rev-vdW-DF2": 0.91, "optB88-vdW": 1.24, "HSE06-D3(BJ)": 1.17, "ωB97M-V": 1.32}, "log10_rate_constant_per_second": {"r²SCAN+rVV10": [7.1, 9.8, 11.7], "rev-vdW-DF2": [10.5, 12.6, "at once"], "optB88-vdW": [6.6, 9.4, 11.3], "HSE06-D3(BJ)": [7.4, 10.1, 11.9], "ωB97M-V": [5.6, 8.7, 10.7], "spread": [4.9, 3.9, null]}}, "log10_share_of_sites_taken_if_it_did_not_react": {"r²SCAN+rVV10": [-2.7, -5.5, -7.4], "rev-vdW-DF2": [-6.2, -8.3, -9.7], "optB88-vdW": [-2.2, -5.1, -7.0], "HSE06-D3(BJ)": [-3.0, -5.8, -7.6], "ωB97M-V": [-1.3, -4.3, -6.4], "spread": [4.9, 4.0, 3.3]}}, "reactions": [{"equation": "O–H* + AlMe₂(OiPr) → O–AlMe₂* + iPrOH", "vibrations": "calculated and estimated", "over_its_transition_state_from_the_bound_molecule": {"log10_prefactor_per_second_at_250_C": 12.7, "arrhenius_activation_energy_eV_at_250_C": {"r²SCAN+rVV10": 0.96, "rev-vdW-DF2": 0.93, "optB88-vdW": 0.93, "HSE06-D3(BJ)": 0.98, "ωB97M-V": 1.0}, "log10_rate_constant_per_second": {"r²SCAN+rVV10": [1.3, 3.5, 4.9], "rev-vdW-DF2": [1.6, 3.7, 5.2], "optB88-vdW": [1.6, 3.7, 5.2], "HSE06-D3(BJ)": [1.0, 3.2, 4.7], "ωB97M-V": [0.8, 3.0, 4.6], "spread": [0.8, 0.7, 0.6]}}, "log10_reverse_rate_constant_per_second": {"r²SCAN+rVV10": [1.3, 3.5, 5.0], "rev-vdW-DF2": [2.5, 4.5, 5.8], "optB88-vdW": [2.1, 4.1, 5.5], "HSE06-D3(BJ)": [1.2, 3.4, 4.9], "ωB97M-V": [0.5, 2.8, 4.4], "spread": [2.0, 1.7, 1.4]}, "log10_chance_that_a_colliding_molecule_reacts_before_it_leaves": {"r²SCAN+rVV10": [-5.8, -6.4, -6.7], "rev-vdW-DF2": [-8.9, -8.9, -8.8], "optB88-vdW": [-5.0, -5.7, -6.2], "HSE06-D3(BJ)": [-6.4, -6.9, -7.2], "ωB97M-V": [-4.9, -5.6, -6.1], "spread": [4.0, 3.3, 2.7]}, "log10_rate_per_site_per_second_if_it_were_the_only_reaction": {"r²SCAN+rVV10": [-1.4, -2.0, -2.4], "rev-vdW-DF2": [-4.5, -4.6, -4.6], "optB88-vdW": [-0.6, -1.4, -1.9], "HSE06-D3(BJ)": [-2.0, -2.5, -2.9], "ωB97M-V": [-0.5, -1.3, -1.8], "spread": [4.0, 3.3, 2.8]}}, {"equation": "O–H* + AlMe₂(OiPr) → O–AlMe(OiPr)* + CH₄", "vibrations": "calculated and estimated", "over_its_transition_state_from_the_bound_molecule": {"log10_prefactor_per_second_at_250_C": 11.3, "log10_rate_constant_per_second": {"r²SCAN+rVV10": [-2.4, 0.3, 2.0], "rev-vdW-DF2": [-2.5, 0.1, 1.9], "optB88-vdW": [-2.3, 0.3, 2.1], "HSE06-D3(BJ)": [-3.8, -0.9, 1.1], "ωB97M-V": [-2.9, -0.2, 1.7], "spread": [1.5, 1.2, 1.0]}}, "log10_rate_per_site_per_second_if_it_were_the_only_reaction": {"r²SCAN+rVV10": [-5.1, -5.2, -5.3], "rev-vdW-DF2": [-8.7, -8.2, -7.8], "optB88-vdW": [-4.5, -4.8, -5.0], "HSE06-D3(BJ)": [-6.8, -6.7, -6.5], "ωB97M-V": [-4.2, -4.5, -4.7], "spread": [4.5, 3.7, 3.1]}}, {"equation": "O–[C₃H₉Si]* + AlMe₂(OiPr) → O–AlMe(OiPr)* + [C₃H₉Si]Me, where the inhibitor's group is in square brackets", "vibrations": "estimated", "over_its_transition_state_from_the_bound_molecule": {"log10_prefactor_per_second_at_250_C": 12.1, "log10_rate_constant_per_second": {"r²SCAN+rVV10": [-5.3, -2.0, 0.3], "rev-vdW-DF2": [-5.1, -1.9, 0.4], "optB88-vdW": [-5.7, -2.4, 0.0], "HSE06-D3(BJ)": [-5.2, -1.9, 0.3], "ωB97M-V": [-5.8, -2.4, -0.1], "spread": [0.7, 0.5, 0.5]}}, "log10_rate_per_site_per_second_if_it_were_the_only_reaction": {"r²SCAN+rVV10": [-8.0, -7.5, -7.1], "rev-vdW-DF2": [-11.3, -10.2, -9.3], "optB88-vdW": [-8.0, -7.5, -7.1], "HSE06-D3(BJ)": [-8.2, -7.7, -7.3], "ωB97M-V": [-7.1, -6.7, -6.5], "spread": [4.2, 3.5, 2.8]}}]}}, "on_the_layer_with_one_molecule_missing": {"the_layer_alone": {"room_above_the_roomiest_site_Å": 4.3, "gap_eV": {"r²SCAN+rVV10": 4.16, "HSE06-D3(BJ)": 5.06}, "band_edges_from_the_vacuum_eV": {"r²SCAN+rVV10": {"highest_filled": -6.48, "lowest_empty": -2.32}, "HSE06-D3(BJ)": {"highest_filled": -7.15, "lowest_empty": -2.1}}, "dipole_e_Å": -0.36}, "binding": {"value": {"quantity": "adsorption energy of the whole precursor, which is negative where it binds", "eV": {"r²SCAN+rVV10": -2.4, "HSE06-D3(BJ)": -2.41, "optB88-vdW": -2.53, "rev-vdW-DF2": -2.14, "ωB97M-V": -2.44}, "agreement": "The slab's 5 methods with dispersion agree on the sign, and span 0.39 eV, or 16% of r²SCAN+rVV10's value."}, "held_by": "bonding of its Al to the face's O and hydrogen bonding of its O to the face's H", "shortest_distances_Å": {"its O to the face's H": 1.48, "its Al to the face's O": 1.86}, "height_of_its_Al_above_the_undisturbed_layer's_highest_heavy_atom_Å": -1.7, "bader_charge_of_the_bound_molecule_e": 0.07}, "reactions": [{"sort": "exchange of its OiPr with the face's O–H", "equation": "O–H* + AlMe₂(OiPr) → O–AlMe₂* + iPrOH", "outcome": "DFT converged a saddle. On the way in between the inhibitors, the potential found no hump that lay above both its own top of the reaction and a level 1.1 eV under the gas.", "doubts": ["Some of these results are doubtful; see the notes after them."], "values": [{"quantity": "energy of the saddle, from the layer and the gas apart", "eV": {"r²SCAN+rVV10": -2.37, "HSE06-D3(BJ)": -2.36, "optB88-vdW": -2.5, "rev-vdW-DF2": -2.12, "ωB97M-V": -2.37}, "agreement": "The slab's 5 methods with dispersion agree on the sign, and span 0.38 eV, or 16% of r²SCAN+rVV10's value."}, {"quantity": "barrier, from the bound precursor to the saddle", "eV": {"r²SCAN+rVV10": 0.03, "HSE06-D3(BJ)": 0.05, "optB88-vdW": 0.02, "rev-vdW-DF2": 0.02, "ωB97M-V": 0.06}, "agreement": "The slab's 5 methods with dispersion span 0.04 eV."}, {"quantity": "that top less the same reaction's on the clean face, each from its own reactants apart, in its own cell and at its own best site, which needn't be the same one", "eV": {"r²SCAN+rVV10": 0.04, "HSE06-D3(BJ)": 0.05, "optB88-vdW": -0.1, "rev-vdW-DF2": 0.03, "ωB97M-V": -0.04}, "agreement": "The slab's 5 methods with dispersion disagree on the sign, and span 0.15 eV, about a value near zero."}, {"quantity": "reaction energy with all the products on the surface, from the layer and the gas apart", "eV": {"r²SCAN+rVV10": -2.4, "HSE06-D3(BJ)": -2.4, "optB88-vdW": -2.55, "rev-vdW-DF2": -2.16, "ωB97M-V": -2.44}, "agreement": "The slab's 5 methods with dispersion agree on the sign, and span 0.39 eV, or 16% of r²SCAN+rVV10's value."}, {"quantity": "reaction energy with its last product in the gas, from the layer and the gas apart", "eV": {"r²SCAN+rVV10": -1.84, "HSE06-D3(BJ)": -1.9, "optB88-vdW": -1.81, "rev-vdW-DF2": -1.61, "ωB97M-V": -1.89}, "agreement": "The slab's 5 methods with dispersion agree on the sign, and span 0.29 eV, or 16% of r²SCAN+rVV10's value."}], "states": [{"state": "the reaction's top", "energy_eV": -2.37, "lengths_Å": {"H109–O148": 1.23, "Al136–O107": 1.84, "O85–H109": 1.21, "H108–O85": 3.49, "Al136–O148": 1.84, "O107–H108": 0.97}, "height_of_its_Al_above_the_undisturbed_layer's_highest_heavy_atom_Å": -1.7, "other_changes_among_the_surface's_own_bonds": "O74–Al83 parted", "bonded_neighbours_Å": {"O85": "H109 1.21, Al83 1.80, Al73 1.83", "O107": "H108 0.97, Al136 1.84, Al73 1.91", "H108": "O107 0.97", "H109": "O85 1.21, O148 1.23", "Al136": "O148 1.84, O107 1.84, C141 1.96, C137 1.97", "O148": "H109 1.23, C146 1.46, Al136 1.84"}, "bader_charges_e": {"O85": -1.6, "O107": -1.47, "H108": 0.59, "H109": 0.63, "Al136": 2.47, "O148": -1.33}, "gap_eV": {"r²SCAN+rVV10": 3.95, "HSE06-D3(BJ)": 4.78}, "dipole_e_Å": -0.28}, {"state": "the products on the surface", "energy_eV": -2.4, "lengths_Å": {"H109–O148": 1.06, "Al136–O107": 1.83, "O85–H109": 1.45, "H108–O85": 3.5, "Al136–O148": 1.88, "O107–H108": 0.97}, "height_of_its_Al_above_the_undisturbed_layer's_highest_heavy_atom_Å": -1.7, "other_changes_among_the_surface's_own_bonds": "O74–Al83 parted", "bonded_neighbours_Å": {"O85": "Al83 1.77, Al73 1.80", "O107": "H108 0.97, Al136 1.83, Al73 1.94", "H108": "O107 0.97", "H109": "O148 1.06", "Al136": "O107 1.83, O148 1.88, C141 1.96, C137 1.96", "O148": "H109 1.06, C146 1.47, Al136 1.88"}, "bader_charges_e": {"O85": -1.64, "O107": -1.48, "H108": 0.59, "H109": 0.64, "Al136": 2.46, "O148": -1.31}, "gap_eV": {"r²SCAN+rVV10": 4.24, "HSE06-D3(BJ)": 5.1}, "dipole_e_Å": -0.12}, {"state": "the surface without what leaves", "energy_eV": -1.84, "lengths_Å": {"Al136–O107": 1.82, "H108–O85": 3.33, "O107–H108": 0.96}, "height_of_its_Al_above_the_undisturbed_layer's_highest_heavy_atom_Å": -3.0, "other_changes_among_the_surface's_own_bonds": "O74–Al83 parted", "bonded_neighbours_Å": {"O85": "Al83 1.80, Al136 1.84, Al73 1.87", "O107": "H108 0.96, Al136 1.82, Al73 1.90", "H108": "O107 0.96", "Al136": "O107 1.82, O85 1.84, C141 1.94, C137 1.96"}, "bader_charges_e": {"O85": -1.73, "O107": -1.49, "H108": 0.61, "Al136": 2.46}, "gap_eV": {"r²SCAN+rVV10": 3.98, "HSE06-D3(BJ)": 4.85}, "dipole_e_Å": -0.22}], "positions_Å": {"the reaction's top": "Al73 2.81 8.32 14.99; Al83 5.04 10.78 14.29; O85 3.76 9.87 15.17; O107 2.86 8.13 16.89; H108 2.35 7.35 17.13; H109 3.95 10.14 16.33; Al136 4.09 8.60 18.17; C137 3.27 8.54 19.96; H138 4.03 8.38 20.73; H139 2.58 7.70 20.04; H140 2.70 9.42 20.27; C141 5.67 7.46 17.93; H142 5.38 6.50 17.47; H143 6.13 7.21 18.89; H144 6.44 7.90 17.29; C145 3.19 12.44 17.19; C146 3.63 11.40 18.19; C147 4.57 11.97 19.23; O148 4.28 10.30 17.50; H149 2.54 12.00 16.42; H150 4.05 12.91 16.71; H151 2.60 13.21 17.69; H152 2.75 11.00 18.69; H153 4.85 11.21 19.96; H154 5.48 12.36 18.77; H155 4.08 12.79 19.76"}, "notes_on_the_results": {"doubts": ["Its product is a lower form that another search met, perhaps at another place, and no path to that form was searched."]}}, {"sort": "exchange of its Me with the face's O–H", "equation": "O–H* + AlMe₂(OiPr) → O–AlMe(OiPr)* + CH₄"}, {"sort": "an attack across the Si–O bond that anchors the inhibitor", "equation": "O–[C₃H₉Si]* + AlMe₂(OiPr) → O–AlMe(OiPr)* + [C₃H₉Si]Me", "outcome": "DFT converged a saddle, which in the learned potential leads from the whole precursor to the products.", "doubts": ["Its way in between the inhibitors wasn't followed all the way from the gas, and may have a higher point."], "values": [{"quantity": "energy of the saddle, from the layer and the gas apart", "eV": {"r²SCAN+rVV10": -0.41, "HSE06-D3(BJ)": -0.44, "optB88-vdW": -0.51, "rev-vdW-DF2": -0.18, "ωB97M-V": -0.47}, "agreement": "The slab's 5 methods with dispersion agree on the sign, and span 0.33 eV, or 80% of r²SCAN+rVV10's value."}, {"quantity": "barrier, from the bound precursor to the saddle", "eV": {"r²SCAN+rVV10": 1.99, "HSE06-D3(BJ)": 1.97, "optB88-vdW": 2.02, "rev-vdW-DF2": 1.96, "ωB97M-V": 1.97}, "agreement": "The slab's 5 methods with dispersion span 0.06 eV, or 3% of r²SCAN+rVV10's value."}, {"quantity": "reaction energy with all the products on the surface, from the layer and the gas apart", "eV": {"r²SCAN+rVV10": -1.09, "HSE06-D3(BJ)": -1.16, "optB88-vdW": -1.32, "rev-vdW-DF2": -0.97, "ωB97M-V": -1.17}, "agreement": "The slab's 5 methods with dispersion agree on the sign, and span 0.35 eV, or 32% of r²SCAN+rVV10's value."}, {"quantity": "reaction energy with its last product in the gas, from the layer and the gas apart", "eV": {"r²SCAN+rVV10": -0.58, "HSE06-D3(BJ)": -0.59, "optB88-vdW": -0.66, "rev-vdW-DF2": -0.59, "ωB97M-V": -0.57}, "agreement": "The slab's 5 methods with dispersion agree on the sign, and span 0.09 eV, or 16% of r²SCAN+rVV10's value."}], "states": [{"state": "the reaction's top", "energy_eV": -0.41, "lengths_Å": {"Si110–C137": 2.23, "Al136–O105": 1.74, "Si110–O105": 1.92, "Al136–C137": 2.1}, "height_of_its_Al_above_the_undisturbed_layer's_highest_heavy_atom_Å": -2.1, "bonded_neighbours_Å": {"O105": "Al136 1.74, Al75 1.79, Si110 1.92", "Si110": "C115 1.88, C111 1.90, C119 1.93, C137 2.23, O105 1.92", "Al136": "O105 1.74, O148 1.77, C141 1.94, C137 2.10", "C137": "H140 1.09, H139 1.09, H138 1.11, Al136 2.10, Si110 2.23"}, "bader_charges_e": {"O105": -1.72, "Si110": 2.94, "Al136": 2.5, "C137": -0.79}, "gap_eV": {"r²SCAN+rVV10": 4.0, "HSE06-D3(BJ)": 4.78}, "dipole_e_Å": -0.09}, {"state": "the products on the surface", "energy_eV": -1.09, "lengths_Å": {"Si110–C137": 1.89, "Al136–O105": 1.66, "Si110–O105": 3.49, "Al136–C137": 2.91}, "height_of_its_Al_above_the_undisturbed_layer's_highest_heavy_atom_Å": -2.0, "bonded_neighbours_Å": {"O105": "Al136 1.66, Al75 1.73", "Si110": "C115 1.87, C119 1.88, C111 1.88, C137 1.89", "Al136": "O105 1.66, O148 1.75, C141 1.94", "C137": "H139 1.09, H140 1.09, H138 1.10, Si110 1.89"}, "bader_charges_e": {"O105": -1.69, "Si110": 2.94, "Al136": 2.47, "C137": -0.71}, "gap_eV": {"r²SCAN+rVV10": 4.48, "HSE06-D3(BJ)": 5.53}, "dipole_e_Å": 0.09}, {"state": "the surface without what leaves", "energy_eV": -0.58, "lengths_Å": {"Al136–O105": 1.65}, "height_of_its_Al_above_the_undisturbed_layer's_highest_heavy_atom_Å": -1.7, "bonded_neighbours_Å": {"O105": "Al136 1.65, Al75 1.73", "Al136": "O105 1.65, O148 1.74, C141 1.94"}, "bader_charges_e": {"O105": -1.7, "Al136": 2.47}, "gap_eV": {"r²SCAN+rVV10": 4.47, "HSE06-D3(BJ)": 5.54}, "dipole_e_Å": 0.11}]}], "not_searched": ["The clean face's reaction AlMe₂(OiPr) → AlC₅H₁₃O(H)*, with what it took from the face in brackets wasn't searched here."], "rates": {"celsius": [150, 250, 350], "gas_pressure_Pa": 10, "log10_collisions_with_a_site_per_second": [4.4, 4.3, 4.3], "the_whole_molecule": {"vibrations": "estimated", "entropy_of_adsorption_J_per_mol_K_at_250_C_and_1_bar": -234, "desorption": {"log10_prefactor_per_second_at_250_C": 20.3, "arrhenius_activation_energy_eV_at_250_C": {"r²SCAN+rVV10": 2.29, "rev-vdW-DF2": 2.03, "optB88-vdW": 2.42, "HSE06-D3(BJ)": 2.3, "ωB97M-V": 2.33}, "log10_rate_constant_per_second": {"r²SCAN+rVV10": [-7.0, -1.8, 1.8], "rev-vdW-DF2": [-3.9, 0.8, 3.9], "optB88-vdW": [-8.5, -3.0, 0.7], "HSE06-D3(BJ)": [-7.1, -1.9, 1.7], "ωB97M-V": [-7.4, -2.1, 1.5], "spread": [4.6, 3.8, 3.2]}}, "log10_share_of_sites_taken_if_it_did_not_react": {"r²SCAN+rVV10": [0.0, 0.0, 0.0], "rev-vdW-DF2": [0.0, 0.0, -0.1], "optB88-vdW": [0.0, 0.0, 0.0], "HSE06-D3(BJ)": [0.0, 0.0, 0.0], "ωB97M-V": [0.0, 0.0, 0.0], "spread": [0.0, 0.0, 0.1]}}, "reactions": [{"equation": "O–H* + AlMe₂(OiPr) → O–AlMe₂* + iPrOH", "vibrations": "estimated", "over_its_transition_state_from_the_bound_molecule": {"log10_rate_constant_per_second": {"r²SCAN+rVV10": ["at once", "at once", "at once"], "rev-vdW-DF2": ["at once", "at once", "at once"], "optB88-vdW": ["at once", "at once", "at once"], "HSE06-D3(BJ)": ["at once", "at once", "at once"], "ωB97M-V": ["at once", "at once", 13.0]}}, "log10_reverse_rate_constant_per_second": {"r²SCAN+rVV10": ["at once", "at once", "at once"], "rev-vdW-DF2": ["at once", "at once", "at once"], "optB88-vdW": ["at once", "at once", 13.0], "HSE06-D3(BJ)": ["at once", "at once", "at once"], "ωB97M-V": ["at once", 12.9, 12.9]}, "log10_chance_that_a_colliding_molecule_reacts_before_it_leaves": {"r²SCAN+rVV10": [0.0, 0.0, 0.0], "rev-vdW-DF2": [0.0, 0.0, 0.0], "optB88-vdW": [0.0, 0.0, 0.0], "HSE06-D3(BJ)": [0.0, 0.0, 0.0], "ωB97M-V": [0.0, 0.0, 0.0], "spread": [0.0, 0.0, 0.0]}, "log10_rate_per_site_per_second_if_it_were_the_only_reaction": {"r²SCAN+rVV10": [4.4, 4.3, 4.3], "rev-vdW-DF2": [4.4, 4.3, 4.3], "optB88-vdW": [4.4, 4.3, 4.3], "HSE06-D3(BJ)": [4.4, 4.3, 4.3], "ωB97M-V": [4.4, 4.3, 4.3], "spread": [0.0, 0.0, 0.0]}}, {"equation": "O–H* + AlMe₂(OiPr) → O–AlMe(OiPr)* + CH₄"}, {"equation": "O–[C₃H₉Si]* + AlMe₂(OiPr) → O–AlMe(OiPr)* + [C₃H₉Si]Me, where the inhibitor's group is in square brackets", "vibrations": "estimated", "over_its_transition_state_from_the_bound_molecule": {"log10_prefactor_per_second_at_250_C": 11.4, "log10_rate_constant_per_second": {"r²SCAN+rVV10": [-12.3, -7.8, -4.7], "rev-vdW-DF2": [-11.9, -7.5, -4.4], "optB88-vdW": [-12.6, -8.0, -4.9], "HSE06-D3(BJ)": [-12.0, -7.5, -4.5], "ωB97M-V": [-12.1, -7.6, -4.5], "spread": [0.7, 0.5, 0.5]}}, "log10_rate_per_site_per_second_if_it_were_the_only_reaction": {"r²SCAN+rVV10": [-12.3, -7.8, -4.7], "rev-vdW-DF2": [-11.9, -7.5, -4.6], "optB88-vdW": [-12.6, -8.0, -4.9], "HSE06-D3(BJ)": [-12.0, -7.5, -4.5], "ωB97M-V": [-12.1, -7.6, -4.5], "spread": [0.7, 0.5, 0.4]}}]}}, "run_times": ["annealing of the layer with the learned potential PET-MAD and D3(BJ), 2 runs (135 to 147 atoms): 353 to 649 s each on 16 vCPUs (AMD EPYC, Intel Xeon).", "search for the precursor's poses on the layer with the learned potential PET-MAD and D3(BJ), 2 runs (155 to 167 atoms): 1,177 to 1,446 s each on 16 vCPUs (AMD EPYC).", "search for the precursor's reaction in the layer with the learned potential PET-MAD and D3(BJ), 6 runs (155 to 167 atoms): 3,303 to 5,091 s each on 16 vCPUs (AMD EPYC, Intel Xeon).", "r²SCAN+rVV10 relaxation of a molecule in the DFT code, with the learned potential PET-MAD choosing the steps, 5 runs (5 to 20 atoms): 23 to 79 s each on 8 vCPUs (AMD EPYC, Intel Xeon).", "r²SCAN+rVV10 single point of a molecule in the DFT code, with a search for lower electronic states, 5 runs (5 to 20 atoms): 23 to 119 s each on 8 vCPUs (AMD EPYC, Intel Xeon).", "r²SCAN+rVV10 relaxation, with the learned potential PET-MAD choosing the steps, 30 runs (135 to 167 atoms): 20 to 162 s each on 16 vCPUs (AMD EPYC, Intel Xeon).", "anneals by molecular dynamics, and relaxations with a learned potential, and not DFT, 8 runs (155 to 167 atoms): 135 to 230 s each on one shared H100.", "r²SCAN+rVV10 single point, with a search for lower electronic states, 27 runs (135 to 167 atoms): 40 to 169 s each on 16 vCPUs (AMD EPYC, Intel Xeon).", "r²SCAN+rVV10 held relaxation, with the learned potential PET-MAD choosing the steps, 2 runs (167 atoms): 61 to 87 s each on 16 vCPUs (AMD EPYC, Intel Xeon).", "r²SCAN+rVV10 search for a saddle in the DFT code, with the learned potential PET-MAD choosing the steps, 7 runs (155 to 167 atoms): 70 to 282 s each on 16 vCPUs (AMD EPYC, Intel Xeon).", "rev-vdW-DF2 single point, with a search for lower electronic states, 4 runs (135 to 155 atoms): 54 to 99 s each on 16 vCPUs (AMD EPYC, Intel Xeon).", "optB88-vdW single point, with a search for lower electronic states, 4 runs (135 to 155 atoms): 34 to 41 s each on 16 vCPUs (AMD EPYC).", "HSE06-D3(BJ) single point, with a search for lower electronic states, 2 runs (135 to 147 atoms): 14 to 17 s each on one H200.", "ωB97M-V single point, with a search for lower electronic states, 2 runs (135 to 147 atoms): 23 to 24 s each on one H200.", "rev-vdW-DF2 single point of a molecule in the DFT code, with a search for lower electronic states, 5 runs (5 to 20 atoms): 16 to 150 s each on 8 vCPUs (AMD EPYC, Intel Xeon).", "optB88-vdW single point of a molecule in the DFT code, with a search for lower electronic states, 5 runs (5 to 20 atoms): 17 to 84 s each on 8 vCPUs (AMD EPYC, Intel Xeon).", "HSE06-D3(BJ) single point of a molecule in the DFT code, with a search for lower electronic states (20 atoms): 12 s on one H100.", "ωB97M-V single point of a molecule in the DFT code, with a search for lower electronic states (20 atoms): 17 s on one H100.", "HSE06-D3(BJ) single point of a molecule in the DFT code, with a search for lower electronic states, 4 runs (5 to 17 atoms): 14 to 113 s each on 8 vCPUs (AMD EPYC, Intel Xeon).", "ωB97M-V single point of a molecule in the DFT code, with a search for lower electronic states, 4 runs (5 to 17 atoms): 60 to 295 s each on 8 vCPUs (AMD EPYC, Intel Xeon).", "rev-vdW-DF2 single points on 13 structures in the DFT code, with a search for lower electronic states (167 atoms): 484 s on 16 vCPUs (AMD EPYC).", "optB88-vdW single points on 13 structures in the DFT code, with a search for lower electronic states (167 atoms): 490 s on 16 vCPUs (AMD EPYC).", "HSE06-D3(BJ) single points on 13 structures in the DFT code, with a search for lower electronic states (167 atoms): 1,851 s on 16 vCPUs (AMD EPYC).", "ωB97M-V single points on 13 structures in the DFT code, with a search for lower electronic states (167 atoms): 6,188 s on 16 vCPUs (AMD EPYC).", "r²SCAN+rVV10 force constants by finite differences in the DFT code, 5 runs (147 to 167 atoms): 163 to 1,634 s each on 16 vCPUs (AMD EPYC, Intel Xeon).", "r²SCAN+rVV10 force constants by finite differences in the DFT code (20 atoms): 1,429 s on 8 vCPUs (Intel Xeon).", "rev-vdW-DF2 single points on 10 structures in the DFT code, with a search for lower electronic states (155 atoms): 1,321 s on 16 vCPUs (Intel Xeon).", "optB88-vdW single points on 10 structures in the DFT code, with a search for lower electronic states (155 atoms): 316 s on 16 vCPUs (AMD EPYC).", "HSE06-D3(BJ) single points on 10 structures in the DFT code, with a search for lower electronic states (155 atoms): 1,319 s on 16 vCPUs (AMD EPYC).", "ωB97M-V single points on 10 structures in the DFT code, with a search for lower electronic states (155 atoms): 13,429 s on 16 vCPUs (Intel Xeon).", "HSE06-D3(BJ) single point, with a search for lower electronic states, 2 runs (143 to 155 atoms): 252 to 282 s each on 16 vCPUs (AMD EPYC, Intel Xeon).", "ωB97M-V single point, with a search for lower electronic states, 2 runs (143 to 155 atoms): 410 to 1,107 s each on 16 vCPUs (AMD EPYC, Intel Xeon).", "search for the precursor's way in between the inhibitors with the learned potential PET-MAD and D3(BJ) (167 atoms): 1,323 s on 16 vCPUs (AMD EPYC)."]}